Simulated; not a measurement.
{"formula": "La3Mo4O16F", "space_group": "P-1", "property": "infrared spectrum", "method": {"name": "r²SCAN, from the harmonic vibrations at Γ and the Born charges", "program": "dft", "known_error": "In our tests of r²SCAN on 200 measured infrared and Raman lines of 41 crystals, half of the frequencies were within 1.6% and nine in ten within 7%, soft ones worst, but no intensity was compared with a measurement."}, "notes": ["By symmetry, the optical modes are 72Ag, seen in Raman spectra alone; and 69Au, seen in infrared spectra alone.", "Only a few kinds of bond are examined in naming a mode's motion, so it may also stretch others.", "The lines are at their harmonic, transverse frequencies. Stability away from Γ wasn't calculated. Intensities are areas, averaged over directions and for a mole of the formula as it's written. A relative one has the largest as 100, and is null where symmetry forbids the line. Only the main shares of the kinetic energy are given.", "The remaining notes are on the crystal's structure and ground state.", "In a wide-gap oxide of Ti, V, Nb, Ta, Mo or W, the gap in r²SCAN is typically 0 to 15% below the measured edge of absorption, by our tests."], "caution": "Some of these results are doubtful; see the notes after them.", "values": {"infrared_active_lines": 69, "strongest_line_cm-1": 867, "its_intensity_km_per_mol": 2677, "total_intensity_km_per_mol": 19554, "highest_polar_longitudinal_frequency_cm-1": 991, "lines": [{"frequency_cm-1": 44, "symmetry": "Au", "relative_intensity": 0, "raman_active": false, "kinetic_energy": "La 34%, O 34%, Mo 31%"}, {"frequency_cm-1": 44, "symmetry": "Ag", "relative_intensity": null, "raman_active": true, "kinetic_energy": "La 44%, O 30%, Mo 25%"}, {"frequency_cm-1": 52, "symmetry": "Ag", "relative_intensity": null, "raman_active": true, "kinetic_energy": "La 49%, O 27%, Mo 23%"}, {"frequency_cm-1": 56, "symmetry": "Au", "relative_intensity": 0, "raman_active": false, "kinetic_energy": "La 38%, Mo 37%, O 24%", "motion": "shifts MoO₄ groups"}, {"frequency_cm-1": 60, "symmetry": "Ag", "relative_intensity": null, "raman_active": true, "kinetic_energy": "O 37%, La 35%, Mo 26%"}, {"frequency_cm-1": 63, "symmetry": "Au", "relative_intensity": 3, "raman_active": false, "kinetic_energy": "O 39%, La 32%, Mo 28%"}, {"frequency_cm-1": 65, "symmetry": "Ag", "relative_intensity": null, "raman_active": true, "kinetic_energy": "O 39%, Mo 35%, La 24%", "motion": "shifts MoO₄ groups"}, {"frequency_cm-1": 68, "symmetry": "Ag", "relative_intensity": null, "raman_active": true, "kinetic_energy": "La 48%, O 27%, Mo 22%"}, {"frequency_cm-1": 72, "symmetry": "Au", "relative_intensity": 0, "raman_active": false, "kinetic_energy": "O 45%, Mo 35%, La 20%"}, {"frequency_cm-1": 74, "symmetry": "Ag", "relative_intensity": null, "raman_active": true, "kinetic_energy": "O 36%, La 32%, Mo 32%"}, {"frequency_cm-1": 82, "symmetry": "Au", "relative_intensity": 0, "raman_active": false, "kinetic_energy": "O 35%, Mo 35%, La 29%"}, {"frequency_cm-1": 84, "symmetry": "Ag", "relative_intensity": null, "raman_active": true, "kinetic_energy": "Mo 36%, O 32%, La 32%", "motion": "shifts MoO₄ groups"}, {"frequency_cm-1": 87, "symmetry": "Au", "relative_intensity": 0, "raman_active": false, "kinetic_energy": "O 42%, La 29%, Mo 28%"}, {"frequency_cm-1": 87, "symmetry": "Ag", "relative_intensity": null, "raman_active": true, "kinetic_energy": "O 38%, Mo 33%, La 28%"}, {"frequency_cm-1": 91, "symmetry": "Ag", "relative_intensity": null, "raman_active": true, "kinetic_energy": "Mo 39%, O 37%, La 23%", "motion": "shifts MoO₄ groups"}, {"frequency_cm-1": 95, "symmetry": "Ag", "relative_intensity": null, "raman_active": true, "kinetic_energy": "Mo 41%, La 29%, O 28%", "motion": "shifts MoO₄ groups"}, {"frequency_cm-1": 97, "symmetry": "Ag", "relative_intensity": null, "raman_active": true, "kinetic_energy": "O 57%, La 26%, Mo 16%"}, {"frequency_cm-1": 98, "symmetry": "Au", "relative_intensity": 2, "raman_active": false, "kinetic_energy": "O 43%, La 33%, Mo 23%"}, {"frequency_cm-1": 102, "symmetry": "Au", "relative_intensity": 1, "raman_active": false, "kinetic_energy": "Mo 46%, O 36%, La 17%", "motion": "shifts MoO₄ groups"}, {"frequency_cm-1": 102, "symmetry": "Au", "relative_intensity": 0, "raman_active": false, "kinetic_energy": "O 50%, Mo 29%, La 20%"}, {"frequency_cm-1": 106, "symmetry": "Ag", "relative_intensity": null, "raman_active": true, "kinetic_energy": "O 39%, La 32%, Mo 28%"}, {"frequency_cm-1": 107, "symmetry": "Au", "relative_intensity": 4, "raman_active": false, "kinetic_energy": "O 40%, La 33%, Mo 25%"}, {"frequency_cm-1": 108, "symmetry": "Ag", "relative_intensity": null, "raman_active": true, "kinetic_energy": "O 55%, Mo 23%, La 21%"}, {"frequency_cm-1": 109, "symmetry": "Au", "relative_intensity": 1, "raman_active": false, "kinetic_energy": "O 45%, La 31%, Mo 24%"}, {"frequency_cm-1": 113, "symmetry": "Au", "relative_intensity": 1, "raman_active": false, "kinetic_energy": "La 36%, O 33%, Mo 30%"}, {"frequency_cm-1": 116, "symmetry": "Ag", "relative_intensity": null, "raman_active": true, "kinetic_energy": "O 42%, Mo 30%, La 26%"}, {"frequency_cm-1": 119, "symmetry": "Ag", "relative_intensity": null, "raman_active": true, "kinetic_energy": "La 38%, Mo 33%, O 29%"}, {"frequency_cm-1": 124, "symmetry": "Ag", "relative_intensity": null, "raman_active": true, "kinetic_energy": "O 64%, Mo 33%"}, {"frequency_cm-1": 126, "symmetry": "Au", "relative_intensity": 5, "raman_active": false, "kinetic_energy": "O 64%, Mo 22%"}, {"frequency_cm-1": 130, "symmetry": "Ag", "relative_intensity": null, "raman_active": true, "kinetic_energy": "O 52%, La 33%"}, {"frequency_cm-1": 132, "symmetry": "Au", "relative_intensity": 5, "raman_active": false, "kinetic_energy": "La 40%, O 39%, Mo 20%"}, {"frequency_cm-1": 134, "symmetry": "Au", "relative_intensity": 5, "raman_active": false, "kinetic_energy": "La 45%, O 34%, Mo 20%"}, {"frequency_cm-1": 136, "symmetry": "Ag", "relative_intensity": null, "raman_active": true, "kinetic_energy": "La 54%, O 29%"}, {"frequency_cm-1": 142, "symmetry": "Ag", "relative_intensity": null, "raman_active": true, "kinetic_energy": "O 38%, La 31%, Mo 30%"}, {"frequency_cm-1": 143, "symmetry": "Au", "relative_intensity": 14, "raman_active": false, "kinetic_energy": "La 39%, O 38%, Mo 21%"}, {"frequency_cm-1": 147, "symmetry": "Ag", "relative_intensity": null, "raman_active": true, "kinetic_energy": "O 58%, Mo 21%, La 19%"}, {"frequency_cm-1": 149, "symmetry": "Ag", "relative_intensity": null, "raman_active": true, "kinetic_energy": "La 35%, O 35%, Mo 28%"}, {"frequency_cm-1": 150, "symmetry": "Au", "relative_intensity": 7, "raman_active": false, "kinetic_energy": "La 42%, O 30%, Mo 21%"}, {"frequency_cm-1": 152, "symmetry": "Ag", "relative_intensity": null, "raman_active": true, "kinetic_energy": "La 45%, O 36%, Mo 16%"}, {"frequency_cm-1": 154, "symmetry": "Au", "relative_intensity": 18, "raman_active": false, "kinetic_energy": "O 44%, La 32%, Mo 23%"}, {"frequency_cm-1": 159, "symmetry": "Au", "relative_intensity": 9, "raman_active": false, "kinetic_energy": "La 45%, O 40%, Mo 15%"}, {"frequency_cm-1": 164, "symmetry": "Ag", "relative_intensity": null, "raman_active": true, "kinetic_energy": "O 69%, Mo 18%", "motion": "turns MoO₄ groups"}, {"frequency_cm-1": 164, "symmetry": "Au", "relative_intensity": 3, "raman_active": false, "kinetic_energy": "O 60%, La 21%, Mo 16%"}, {"frequency_cm-1": 164, "symmetry": "Ag", "relative_intensity": null, "raman_active": true, "kinetic_energy": "O 46%, La 28%, Mo 17%"}, {"frequency_cm-1": 170, "symmetry": "Ag", "relative_intensity": null, "raman_active": true, "kinetic_energy": "O 40%, La 39%, Mo 21%"}, {"frequency_cm-1": 171, "symmetry": "Au", "relative_intensity": 2, "raman_active": false, "kinetic_energy": "O 77%", "motion": "turns MoO₄ groups"}, {"frequency_cm-1": 172, "symmetry": "Au", "relative_intensity": 1, "raman_active": false, "kinetic_energy": "O 73%, La 19%", "motion": "turns MoO₄ groups"}, {"frequency_cm-1": 175, "symmetry": "Ag", "relative_intensity": null, "raman_active": true, "kinetic_energy": "O 70%, La 19%", "motion": "turns MoO₄ groups"}, {"frequency_cm-1": 176, "symmetry": "Au", "relative_intensity": 2, "raman_active": false, "kinetic_energy": "O 71%", "motion": "turns MoO₄ groups"}, {"frequency_cm-1": 179, "symmetry": "Au", "relative_intensity": 2, "raman_active": false, "kinetic_energy": "O 64%, Mo 18%, La 16%"}, {"frequency_cm-1": 184, "symmetry": "Au", "relative_intensity": 4, "raman_active": false, "kinetic_energy": "O 71%", "motion": "turns MoO₄ groups"}, {"frequency_cm-1": 184, "symmetry": "Ag", "relative_intensity": null, "raman_active": true, "kinetic_energy": "O 72%", "motion": "turns MoO₄ groups"}, {"frequency_cm-1": 188, "symmetry": "Au", "relative_intensity": 3, "raman_active": false, "kinetic_energy": "O 63%, La 17%, Mo 17%"}, {"frequency_cm-1": 193, "symmetry": "Ag", "relative_intensity": null, "raman_active": true, "kinetic_energy": "O 84%", "motion": "turns MoO₄ groups"}, {"frequency_cm-1": 195, "symmetry": "Au", "relative_intensity": 1, "raman_active": false, "kinetic_energy": "O 78%", "motion": "turns MoO₄ groups"}, {"frequency_cm-1": 196, "symmetry": "Ag", "relative_intensity": null, "raman_active": true, "kinetic_energy": "O 62%, La 21%"}, {"frequency_cm-1": 199, "symmetry": "Au", "relative_intensity": 4, "raman_active": false, "kinetic_energy": "O 83%", "motion": "turns MoO₄ groups"}, {"frequency_cm-1": 204, "symmetry": "Au", "relative_intensity": 2, "raman_active": false, "kinetic_energy": "O 37%, F 33%, La 17%"}, {"frequency_cm-1": 204, "symmetry": "Ag", "relative_intensity": null, "raman_active": true, "kinetic_energy": "O 74%, Mo 19%"}, {"frequency_cm-1": 208, "symmetry": "Ag", "relative_intensity": null, "raman_active": true, "kinetic_energy": "O 62%, F 18%"}, {"frequency_cm-1": 211, "symmetry": "Ag", "relative_intensity": null, "raman_active": true, "kinetic_energy": "O 56%, F 28%"}, {"frequency_cm-1": 213, "symmetry": "Au", "relative_intensity": 0, "raman_active": false, "kinetic_energy": "O 86%", "motion": "turns MoO₄ groups"}, {"frequency_cm-1": 218, "symmetry": "Au", "relative_intensity": 2, "raman_active": false, "kinetic_energy": "O 52%, F 24%"}, {"frequency_cm-1": 222, "symmetry": "Ag", "relative_intensity": null, "raman_active": true, "kinetic_energy": "O 62%, La 18%", "motion": "stretches La–O"}, {"frequency_cm-1": 246, "symmetry": "Ag", "relative_intensity": null, "raman_active": true, "kinetic_energy": "O 75%, Mo 15%", "motion": "bends MoO₄ groups"}, {"frequency_cm-1": 250, "symmetry": "Au", "relative_intensity": 5, "raman_active": false, "kinetic_energy": "F 45%, O 43%", "motion": "stretches La–F"}, {"frequency_cm-1": 252, "symmetry": "Ag", "relative_intensity": null, "raman_active": true, "kinetic_energy": "O 54%, Mo 25%, F 17%"}, {"frequency_cm-1": 267, "symmetry": "Au", "relative_intensity": 7, "raman_active": false, "kinetic_energy": "O 76%", "motion": "bends MoO₄ groups"}, {"frequency_cm-1": 268, "symmetry": "Ag", "relative_intensity": null, "raman_active": true, "kinetic_energy": "F 47%, O 47%", "motion": "stretches La–F"}, {"frequency_cm-1": 274, "symmetry": "Au", "relative_intensity": 6, "raman_active": false, "kinetic_energy": "O 52%, F 43%", "motion": "stretches La–F"}, {"frequency_cm-1": 275, "symmetry": "Ag", "relative_intensity": null, "raman_active": true, "kinetic_energy": "O 58%, F 33%", "motion": "bends MoO₄ groups"}, {"frequency_cm-1": 277, "symmetry": "Au", "relative_intensity": 5, "raman_active": false, "kinetic_energy": "O 89%", "motion": "bends MoO₄ groups"}, {"frequency_cm-1": 282, "symmetry": "Au", "relative_intensity": 6, "raman_active": false, "kinetic_energy": "O 72%, F 21%", "motion": "bends MoO₄ groups"}, {"frequency_cm-1": 283, "symmetry": "Ag", "relative_intensity": null, "raman_active": true, "kinetic_energy": "O 83%", "motion": "bends MoO₄ groups"}, {"frequency_cm-1": 285, "symmetry": "Ag", "relative_intensity": null, "raman_active": true, "kinetic_energy": "O 87%", "motion": "bends MoO₄ groups"}, {"frequency_cm-1": 294, "symmetry": "Au", "relative_intensity": 4, "raman_active": false, "kinetic_energy": "O 85%", "motion": "bends MoO₄ groups"}, {"frequency_cm-1": 295, "symmetry": "Ag", "relative_intensity": null, "raman_active": true, "kinetic_energy": "O 73%, F 18%", "motion": "bends MoO₄ groups"}, {"frequency_cm-1": 303, "symmetry": "Au", "relative_intensity": 0, "raman_active": false, "kinetic_energy": "O 87%", "motion": "bends MoO₄ groups"}, {"frequency_cm-1": 305, "symmetry": "Au", "relative_intensity": 1, "raman_active": false, "kinetic_energy": "O 87%", "motion": "bends MoO₄ groups"}, {"frequency_cm-1": 311, "symmetry": "Ag", "relative_intensity": null, "raman_active": true, "kinetic_energy": "O 82%", "motion": "bends MoO₄ groups"}, {"frequency_cm-1": 315, "symmetry": "Au", "relative_intensity": 0, "raman_active": false, "kinetic_energy": "O 75%", "motion": "bends MoO₄ groups"}, {"frequency_cm-1": 319, "symmetry": "Ag", "relative_intensity": null, "raman_active": true, "kinetic_energy": "O 91%", "motion": "bends MoO₄ groups"}, {"frequency_cm-1": 322, "symmetry": "Ag", "relative_intensity": null, "raman_active": true, "kinetic_energy": "O 83%, Mo 15%", "motion": "bends MoO₄ groups"}, {"frequency_cm-1": 325, "symmetry": "Au", "relative_intensity": 1, "raman_active": false, "kinetic_energy": "O 90%", "motion": "bends MoO₄ groups"}, {"frequency_cm-1": 330, "symmetry": "Au", "relative_intensity": 6, "raman_active": false, "kinetic_energy": "O 83%", "motion": "bends MoO₄ groups"}, {"frequency_cm-1": 332, "symmetry": "Au", "relative_intensity": 3, "raman_active": false, "kinetic_energy": "O 87%", "motion": "bends MoO₄ groups"}, {"frequency_cm-1": 332, "symmetry": "Ag", "relative_intensity": null, "raman_active": true, "kinetic_energy": "O 96%", "motion": "bends MoO₄ groups"}, {"frequency_cm-1": 337, "symmetry": "Ag", "relative_intensity": null, "raman_active": true, "kinetic_energy": "O 92%", "motion": "bends MoO₄ groups"}, {"frequency_cm-1": 340, "symmetry": "Au", "relative_intensity": 2, "raman_active": false, "kinetic_energy": "O 84%", "motion": "bends MoO₄ groups"}, {"frequency_cm-1": 341, "symmetry": "Ag", "relative_intensity": null, "raman_active": true, "kinetic_energy": "O 87%", "motion": "bends MoO₄ groups"}, {"frequency_cm-1": 346, "symmetry": "Au", "relative_intensity": 0, "raman_active": false, "kinetic_energy": "O 92%", "motion": "bends MoO₄ groups"}, {"frequency_cm-1": 348, "symmetry": "Ag", "relative_intensity": null, "raman_active": true, "kinetic_energy": "O 81%", "motion": "bends MoO₄ groups"}, {"frequency_cm-1": 352, "symmetry": "Ag", "relative_intensity": null, "raman_active": true, "kinetic_energy": "O 90%", "motion": "bends MoO₄ groups"}, {"frequency_cm-1": 352, "symmetry": "Ag", "relative_intensity": null, "raman_active": true, "kinetic_energy": "O 81%, Mo 16%", "motion": "bends MoO₄ groups"}, {"frequency_cm-1": 353, "symmetry": "Au", "relative_intensity": 0, "raman_active": false, "kinetic_energy": "O 87%", "motion": "bends MoO₄ groups"}, {"frequency_cm-1": 356, "symmetry": "Au", "relative_intensity": 1, "raman_active": false, "kinetic_energy": "O 91%", "motion": "bends MoO₄ groups"}, {"frequency_cm-1": 360, "symmetry": "Au", "relative_intensity": 4, "raman_active": false, "kinetic_energy": "O 88%", "motion": "bends MoO₄ groups"}, {"frequency_cm-1": 364, "symmetry": "Ag", "relative_intensity": null, "raman_active": true, "kinetic_energy": "O 83%, Mo 16%", "motion": "bends MoO₄ groups"}, {"frequency_cm-1": 365, "symmetry": "Ag", "relative_intensity": null, "raman_active": true, "kinetic_energy": "O 91%", "motion": "bends MoO₄ groups"}, {"frequency_cm-1": 369, "symmetry": "Au", "relative_intensity": 3, "raman_active": false, "kinetic_energy": "O 89%", "motion": "bends MoO₄ groups"}, {"frequency_cm-1": 373, "symmetry": "Ag", "relative_intensity": null, "raman_active": true, "kinetic_energy": "O 89%", "motion": "bends MoO₄ groups"}, {"frequency_cm-1": 378, "symmetry": "Au", "relative_intensity": 5, "raman_active": false, "kinetic_energy": "O 89%", "motion": "bends MoO₄ groups"}, {"frequency_cm-1": 388, "symmetry": "Ag", "relative_intensity": null, "raman_active": true, "kinetic_energy": "O 81%", "motion": "bends MoO₄ groups"}, {"frequency_cm-1": 397, "symmetry": "Au", "relative_intensity": 4, "raman_active": false, "kinetic_energy": "O 82%", "motion": "bends MoO₄ groups"}, {"frequency_cm-1": 398, "symmetry": "Ag", "relative_intensity": null, "raman_active": true, "kinetic_energy": "O 93%", "motion": "bends MoO₄ groups"}, {"frequency_cm-1": 410, "symmetry": "Au", "relative_intensity": 12, "raman_active": false, "kinetic_energy": "O 87%", "motion": "bends MoO₄ groups"}, {"frequency_cm-1": 411, "symmetry": "Ag", "relative_intensity": null, "raman_active": true, "kinetic_energy": "O 89%", "motion": "bends MoO₄ groups"}, {"frequency_cm-1": 423, "symmetry": "Au", "relative_intensity": 11, "raman_active": false, "kinetic_energy": "O 88%", "motion": "bends MoO₄ groups"}, {"frequency_cm-1": 455, "symmetry": "Ag", "relative_intensity": null, "raman_active": true, "kinetic_energy": "O 97%", "motion": "bends MoO₄ groups"}, {"frequency_cm-1": 717, "symmetry": "Ag", "relative_intensity": null, "raman_active": true, "kinetic_energy": "O 80%, Mo 20%", "motion": "stretches Mo–O antisymmetrically"}, {"frequency_cm-1": 730, "symmetry": "Au", "relative_intensity": 58, "raman_active": false, "kinetic_energy": "O 78%, Mo 22%", "motion": "stretches Mo–O antisymmetrically"}, {"frequency_cm-1": 756, "symmetry": "Ag", "relative_intensity": null, "raman_active": true, "kinetic_energy": "O 84%, Mo 16%", "motion": "stretches Mo–O antisymmetrically"}, {"frequency_cm-1": 764, "symmetry": "Au", "relative_intensity": 53, "raman_active": false, "kinetic_energy": "O 81%, Mo 19%", "motion": "stretches Mo–O antisymmetrically"}, {"frequency_cm-1": 767, "symmetry": "Au", "relative_intensity": 16, "raman_active": false, "kinetic_energy": "O 83%, Mo 17%", "motion": "stretches Mo–O antisymmetrically"}, {"frequency_cm-1": 768, "symmetry": "Ag", "relative_intensity": null, "raman_active": true, "kinetic_energy": "O 80%, Mo 20%", "motion": "stretches Mo–O antisymmetrically"}, {"frequency_cm-1": 787, "symmetry": "Au", "relative_intensity": 31, "raman_active": false, "kinetic_energy": "O 81%, Mo 19%", "motion": "stretches Mo–O antisymmetrically"}, {"frequency_cm-1": 793, "symmetry": "Ag", "relative_intensity": null, "raman_active": true, "kinetic_energy": "O 81%, Mo 19%", "motion": "stretches Mo–O antisymmetrically"}, {"frequency_cm-1": 804, "symmetry": "Au", "relative_intensity": 40, "raman_active": false, "kinetic_energy": "O 80%, Mo 20%", "motion": "stretches Mo–O antisymmetrically"}, {"frequency_cm-1": 806, "symmetry": "Ag", "relative_intensity": null, "raman_active": true, "kinetic_energy": "O 80%, Mo 19%", "motion": "stretches Mo–O antisymmetrically"}, {"frequency_cm-1": 814, "symmetry": "Ag", "relative_intensity": null, "raman_active": true, "kinetic_energy": "O 79%, Mo 21%", "motion": "stretches Mo–O antisymmetrically"}, {"frequency_cm-1": 826, "symmetry": "Au", "relative_intensity": 9, "raman_active": false, "kinetic_energy": "O 79%, Mo 21%", "motion": "stretches Mo–O antisymmetrically"}, {"frequency_cm-1": 834, "symmetry": "Au", "relative_intensity": 90, "raman_active": false, "kinetic_energy": "O 81%, Mo 18%", "motion": "stretches Mo–O antisymmetrically"}, {"frequency_cm-1": 834, "symmetry": "Ag", "relative_intensity": null, "raman_active": true, "kinetic_energy": "O 80%, Mo 20%", "motion": "stretches Mo–O antisymmetrically"}, {"frequency_cm-1": 838, "symmetry": "Ag", "relative_intensity": null, "raman_active": true, "kinetic_energy": "O 79%, Mo 20%", "motion": "stretches Mo–O antisymmetrically"}, {"frequency_cm-1": 846, "symmetry": "Au", "relative_intensity": 27, "raman_active": false, "kinetic_energy": "O 78%, Mo 21%", "motion": "stretches Mo–O antisymmetrically"}, {"frequency_cm-1": 851, "symmetry": "Ag", "relative_intensity": null, "raman_active": true, "kinetic_energy": "O 80%, Mo 20%", "motion": "stretches Mo–O antisymmetrically"}, {"frequency_cm-1": 858, "symmetry": "Au", "relative_intensity": 24, "raman_active": false, "kinetic_energy": "O 79%, Mo 21%", "motion": "stretches Mo–O antisymmetrically"}, {"frequency_cm-1": 867, "symmetry": "Au", "relative_intensity": 100, "raman_active": false, "kinetic_energy": "O 81%, Mo 18%", "motion": "stretches Mo–O antisymmetrically"}, {"frequency_cm-1": 873, "symmetry": "Ag", "relative_intensity": null, "raman_active": true, "kinetic_energy": "O 78%, Mo 21%", "motion": "stretches Mo–O antisymmetrically"}, {"frequency_cm-1": 879, "symmetry": "Ag", "relative_intensity": null, "raman_active": true, "kinetic_energy": "O 80%, Mo 19%", "motion": "stretches Mo–O antisymmetrically"}, {"frequency_cm-1": 880, "symmetry": "Au", "relative_intensity": 44, "raman_active": false, "kinetic_energy": "O 81%, Mo 18%", "motion": "stretches Mo–O antisymmetrically"}, {"frequency_cm-1": 910, "symmetry": "Ag", "relative_intensity": null, "raman_active": true, "kinetic_energy": "O 82%, Mo 17%", "motion": "stretches Mo–O antisymmetrically"}, {"frequency_cm-1": 915, "symmetry": "Au", "relative_intensity": 16, "raman_active": false, "kinetic_energy": "O 95%", "motion": "stretches Mo–O"}, {"frequency_cm-1": 933, "symmetry": "Au", "relative_intensity": 9, "raman_active": false, "kinetic_energy": "O 97%", "motion": "stretches Mo–O"}, {"frequency_cm-1": 933, "symmetry": "Ag", "relative_intensity": null, "raman_active": true, "kinetic_energy": "O 97%", "motion": "stretches Mo–O"}, {"frequency_cm-1": 934, "symmetry": "Au", "relative_intensity": 3, "raman_active": false, "kinetic_energy": "O 96%", "motion": "stretches Mo–O"}, {"frequency_cm-1": 938, "symmetry": "Ag", "relative_intensity": null, "raman_active": true, "kinetic_energy": "O 97%", "motion": "stretches Mo–O"}, {"frequency_cm-1": 944, "symmetry": "Au", "relative_intensity": 6, "raman_active": false, "kinetic_energy": "O 99%", "motion": "stretches Mo–O symmetrically"}, {"frequency_cm-1": 945, "symmetry": "Ag", "relative_intensity": null, "raman_active": true, "kinetic_energy": "O 97%", "motion": "stretches Mo–O"}, {"frequency_cm-1": 953, "symmetry": "Ag", "relative_intensity": null, "raman_active": true, "kinetic_energy": "O 99%", "motion": "stretches Mo–O symmetrically"}, {"frequency_cm-1": 977, "symmetry": "Au", "relative_intensity": 9, "raman_active": false, "kinetic_energy": "O 88%", "motion": "stretches Mo–O"}]}, "structure": {"cell": {"a": 7.255, "b": 7.461, "c": 14.74, "alpha": 102.36, "beta": 101.33, "gamma": 100.24}, "sites": [["La", "2i", 0.1085, 0.1643, 0.2389], ["La", "2i", 0.2162, 0.7206, 0.3774], ["La", "2i", 0.2797, 0.6555, 0.1052], ["Mo", "2i", 0.1603, 0.4255, 0.8309], ["Mo", "2i", 0.2286, 0.2598, 0.4883], ["Mo", "2i", 0.3089, 0.0918, 0.015], ["Mo", "2i", 0.4003, 0.9246, 0.6715], ["O", "2i", 0.0291, 0.7859, 0.2139], ["O", "2i", 0.0697, 0.2275, 0.5616], ["O", "2i", 0.0915, 0.5448, 0.9321], ["O", "2i", 0.1249, 0.543, 0.7412], ["O", "2i", 0.1429, 0.9613, 0.9081], ["O", "2i", 0.164, 0.4168, 0.4186], ["O", "2i", 0.191, 0.9176, 0.7151], ["O", "2i", 0.2086, 0.0572, 0.3921], ["O", "2i", 0.24, 0.3051, 0.0436], ["O", "2i", 0.2631, 0.9957, 0.1141], ["O", "2i", 0.3346, 0.8928, 0.5466], ["O", "2i", 0.3951, 0.388, 0.8611], ["O", "2i", 0.4349, 0.8498, 0.2765], ["O", "2i", 0.4505, 0.8272, 0.0001], ["O", "2i", 0.4635, 0.3375, 0.5595], ["O", "2i", 0.4752, 0.2444, 0.3], ["F", "2i", 0.2317, 0.4854, 0.2309]], "relaxed_in": "r²SCAN", "starting_structure": "a calculated one from the Materials Project"}, "ground_state": {"method": "r²SCAN", "program": "dft", "energy_above_hull_meV_per_atom": 8, "magnetic_order": "none"}, "notes_on_the_results": {"notes": ["The second strongest line, at 834 cm⁻¹, is 90% as strong as the strongest, so a small error could make them change places.", "The Born charges, as means over directions and each element's atoms, are 4.94 for La, 4.18 for Mo, −1.87 for O and −1.62 for F. A line's dipole needn't follow from the mean Born charges, since their principal values run from 3.82 to 5.69 for La, from 3.50 to 5.09 for Mo, from −4.39 to −0.60 for O and from −2.13 to −1.03 for F."]}, "run_times": {"this_property": ["r²SCAN DFPT Γ-point phonons, permittivity and Born charges with their ground state (48 atoms, 18 k-points, further k-points of its own for the field's response): 5.0 min on 16 vCPUs (AMD EPYC)."]}}